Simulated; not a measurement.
{"formula": "CmV(PO4)2", "space_group": "C2", "property": "magnetic ordering temperature, exchange couplings and magnons", "method": {"name": "r²SCAN+U (U = 1 eV on V) fit to collinear orders' energies, with a classical Monte Carlo", "program": "The DFT code and UppASD 6.0.2", "known_error": "On oxides and fluorides with a U it was mostly too low, and came within a quarter of the measured ordering temperature for 7 of 9 in our first test but only 1 of 11 in a second, where it gave 0.1 to 2 times the measured one, and it was far too high for a ferromagnetic iodide."}, "notes": ["These values belong to the calculated collinear order, which may well not be the real one, and another order would have others.", "The Curie–Weiss temperature is much rougher than an ordering temperature, and can have the wrong sign where couplings compete.", "With a U the couplings and magnons may still be too strong. Classical spins order too low, which can hide that in the temperature.", "The remaining notes are on the crystal's structure and ground state.", "Nearly all the compounds of Cm from which the hull is built are copies of like elements' compounds, so a missing competing phase is likelier than usual.", "In our tests on oxides, the gap in r²SCAN with a U missed measured ones by 0.5 eV on average, and was about as often too wide as too narrow.", "r²SCAN+U can choose the wrong magnetic order, or give one to a crystal that really has none."], "caution": "Some of these results are doubtful; see the notes after them.", "structure": {"cell": {"a": 7.857, "b": 5.233, "c": 7.129, "beta": 92.96}, "sites": [["Cm", "2a", 0, 0, 0], ["V", "2b", 0, 0.951, 0.5], ["P", "4c", 0.1334, 0.445, 0.2738], ["O", "4c", 0.0048, 0.222, 0.2952], ["O", "4c", 0.041, 0.7061, 0.27], ["O", "4c", 0.2071, 0.3941, 0.0811], ["O", "4c", 0.2399, 0.9365, 0.5591]], "relaxed_in": "r²SCAN+U (U = 1 eV on V)", "starting_structure": "a guess, made by putting other elements into another crystal's structure, with its cell estimated from like compounds, by learned potentials and a fit to DFT's volumes"}, "values": {"neel_temperature_K": null}, "ground_state": {"method": "r²SCAN+U", "program": "dft", "energy_above_hull_meV_per_atom": 26, "magnetic_order": "antiferromagnetic", "kind_of_order_is_decided_in_this_method": false}, "notes_on_the_results": {"notes": ["Because of the f moments of Cm, none of the figures below is given as a value.", "The couplings are from the energies of collinear orders, with the relaxed crystal held. 14 runs were made, in cells of up to 24 atoms, of which 1 is left out, for moments that changed their sizes or directions. The k-meshes have 32 to 60 points.", "They are fitted to E = −Σ J e·e over pairs of unit vectors, so a positive J favours parallel spins. There are 7 couplings, out to 5.9 Å, which take in those of longer bonds. Of the couplings, 1 is too small to tell from none, and taken as none. The fit misses the energies by 0.02 meV per spin, where those energies span 37 meV per spin. The spins are Cm 7.0 and V 2.0 μB, by the orders' net moments. Spin–orbit coupling is left out, and the functional describes the f moments of Cm badly, so what follows may be far from the truth.", "The chief couplings in meV, each with the first atom's number of such neighbours and how their spins lie: Cm–V −2.7 (2 at 3.57 Å, opposed), +0.10 (2 at 5.91 Å, parallel); Cm–Cm −17.2 (4 at 4.72 Å, opposed), +17.3 (2 at 5.23 Å, parallel); V–V +17.1 (4 at 4.72 Å, opposed), −17.5 (2 at 5.23 Å, parallel).", "All of one atom's couplings add up to: Cm +109, V −97.9 meV. In such a sum each counts as positive where it favours this order. In the model, parallel spins lie 5.5 meV per spin above this order, with the structure held.", "Cooled in UppASD, the model ends in a spiral or canted state, 36 meV per spin below this order. That gain is 93.0% of the cooled state's energy. In that state the V–V pairs at 4.72 Å that are opposed in this order have a mean cosine of +0.50, and the V–V pairs at 5.23 Å that are parallel in this order have a mean cosine of −0.50.", "In a classical Monte Carlo (UppASD) the cooled state orders at 192 K, against 400 K in mean field. That state isn't the collinear order that was calculated. In one direction its order has next to no stiffness, since its layers or chains are hardly coupled or since couplings cancel, and a lone layer or chain of such spins never quite orders. So the Monte Carlo's figure is only an estimate: the temperature at which the order spreads across the finite sample that was simulated, or across one of its layers. Whether and where the real crystal orders would depend on its anisotropy and on quantum fluctuations, which are left out. The Curie–Weiss temperature is −123 K for these classical spins.", "With the same couplings, quantum spins that all had one S would have mean-field and Curie–Weiss temperatures (S + 1)/S times as large as these classical ones. But the model's moments differ in size, and if the real spins do too, no such factor holds.", "The remaining notes are on the crystal's structure and ground state.", "The magnetic order is undecided, since the lowest states are too close to rank with confidence.", "The gap depends on the order: in r²SCAN+U and on the same k-points, another state, with a net moment of 5.0 μB per formula unit, has a gap that is 0.06 eV narrower."]}, "run_times": {"this_property": ["r²SCAN+U single point, 7 runs (spin-polarised): from 50 s (12 atoms, 60 k-points) to 12 min (24 atoms, 36 k-points) on 4 vCPUs (Intel Xeon), summing to 24 min.", "r²SCAN+U single point, 7 runs (24 atoms, spin-polarised): from 30 s (32 k-points) to 5.7 min (45 k-points) on 16 vCPUs (Intel Xeon), summing to 11 min.", "UppASD, classical Heisenberg Monte Carlo temperature scan with the model's ground state (4 spins and 20 couplings per cell, supercells of some thousands of spins): 52 s on 16 vCPUs (Intel Xeon).", "Together these used 4.9 vCPU-hours."]}}